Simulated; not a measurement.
{"series": "Ions by the loss of Cl from InEt₃₋ₙClₙ, in the gas", "what_changes": "the number of Et ligands that Cl replaces, n", "about": "These values are gathered from the members' own records, and the series may have further members that aren't given here. A pair of members is compared in the methods that have both. The methods disagree on it if two put it in opposite orders, each by more than any stated margin, and it's otherwise too close to tell if one is within that margin. Signs are counted likewise. A percentage is null where the mean size is within the margin. Agreement between methods doesn't show that they're right.", "quantities": [{"quantity": "the threshold at 0 K of dissociative attachment, with the electron on what is lost, in eV", "methods_and_checks": ["A threshold is the least energy that an electron has to bring for the parts at rest, with no barrier or resonance calculated, and a negative one means that the step gives out energy. Single points in PySCF, in a triple-zeta basis with diffuse functions (quadruple zeta for CCSD(T)), on ωB97X-D3(BJ) structures, with a shared spin–orbit shift and, unless the value is vertical, zero-point energy. A member may never have been made. Each ion has the lowest form that any start reached. Other isomers weren't searched for, and may lie lower. Thresholds of attachment aren't checked against measurements."], "members": [{"member": "e⁻ + InEt2Cl → InEt2 + Cl⁻", "ωB97M-V": 0.8, "PBE0-D3(BJ)": 0.78, "r²SCAN-D4": 0.74, "B2GP-PLYP-D3(BJ)": 0.81, "CCSD(T)": 0.82}, {"member": "e⁻ + InEtCl2 → InEtCl + Cl⁻", "ωB97M-V": 0.35, "PBE0-D3(BJ)": 0.3, "r²SCAN-D4": 0.25, "B2GP-PLYP-D3(BJ)": 0.32, "CCSD(T)": 0.37}, {"member": "e⁻ + InCl3 → InCl2 + Cl⁻", "ωB97M-V": 0.1, "PBE0-D3(BJ)": 0.07, "r²SCAN-D4": 0.03, "B2GP-PLYP-D3(BJ)": 0.08, "CCSD(T)": 0.15}], "agreement": {"margin": 0.05, "all methods": {"on_each_member's_sign": {"agree": 2, "disagree": 0, "too_close_to_tell": 1}, "on_each_pair's_order": {"agree": 3, "disagree": 0}}, "PBE0-D3(BJ) against ωB97M-V": {"on_each_member's_sign": {"agree": 3, "disagree": 0}, "on_each_pair's_order": {"agree": 3, "disagree": 0}, "mean_difference": -0.0333, "mean_absolute_difference_as_percent_of_the_mean_size": 8.0, "mean_absolute_difference_in_changes_between_members_as_percent_of_their_mean_size": 4.3}, "r²SCAN-D4 against ωB97M-V": {"on_each_member's_sign": {"agree": 2, "disagree": 0, "too_close_to_tell": 1}, "on_each_pair's_order": {"agree": 3, "disagree": 0}, "mean_difference": -0.0767, "mean_absolute_difference_as_percent_of_the_mean_size": 18.4, "mean_absolute_difference_in_changes_between_members_as_percent_of_their_mean_size": 5.7}, "B2GP-PLYP-D3(BJ) against ωB97M-V": {"on_each_member's_sign": {"agree": 3, "disagree": 0}, "on_each_pair's_order": {"agree": 3, "disagree": 0}, "mean_difference": -0.0133, "mean_absolute_difference_as_percent_of_the_mean_size": 4.8, "mean_absolute_difference_in_changes_between_members_as_percent_of_their_mean_size": 5.7}, "CCSD(T) against ωB97M-V": {"on_each_member's_sign": {"agree": 3, "disagree": 0}, "on_each_pair's_order": {"agree": 3, "disagree": 0}, "mean_difference": 0.03, "mean_absolute_difference_as_percent_of_the_mean_size": 7.2, "mean_absolute_difference_in_changes_between_members_as_percent_of_their_mean_size": 4.3}}}, {"quantity": "the threshold at 0 K of dissociative ionisation, in eV", "methods_and_checks": ["A threshold is the least energy that an electron has to bring for the parts at rest, with no barrier or resonance calculated, and a negative one means that the step gives out energy. Single points in PySCF, in a triple-zeta basis with diffuse functions (quadruple zeta for CCSD(T)), on ωB97X-D3(BJ) structures, with a shared spin–orbit shift and, unless the value is vertical, zero-point energy. A member may never have been made. Each ion has the lowest form that any start reached. Other isomers weren't searched for, and may lie lower. The check that follows covers only the members that are marked as within it. On 16 measured thresholds of dissociative ionisation (of halomethanes, three hydrides and three carbonyls), ωB97M-V is off by a mean of 0.25 eV (2.1%), which passes the limit of 3% that was set beforehand, as do its trends."], "members": [{"member": "e⁻ + InEt2Cl → InEt2⁺ + Cl + 2 e⁻", "ωB97M-V": 10.07, "PBE0-D3(BJ)": 9.94, "r²SCAN-D4": 10.04, "B2GP-PLYP-D3(BJ)": 9.94, "CCSD(T)": 10.05}, {"member": "e⁻ + InEtCl2 → InEtCl⁺ + Cl + 2 e⁻", "ωB97M-V": 10.75, "PBE0-D3(BJ)": 10.66, "r²SCAN-D4": 10.74, "B2GP-PLYP-D3(BJ)": 10.65, "CCSD(T)": 10.75}, {"member": "e⁻ + InCl3 → InCl2⁺ + Cl + 2 e⁻", "ωB97M-V": 11.78, "PBE0-D3(BJ)": 11.73, "r²SCAN-D4": 11.84, "B2GP-PLYP-D3(BJ)": 11.72, "CCSD(T)": 11.8}], "agreement": {"margin": 0.05, "all methods": {"on_each_member's_sign": {"agree": 3, "disagree": 0}, "on_each_pair's_order": {"agree": 3, "disagree": 0}}, "PBE0-D3(BJ) against ωB97M-V": {"on_each_member's_sign": {"agree": 3, "disagree": 0}, "on_each_pair's_order": {"agree": 3, "disagree": 0}, "mean_difference": -0.09, "mean_absolute_difference_as_percent_of_the_mean_size": 0.8, "mean_absolute_difference_in_changes_between_members_as_percent_of_their_mean_size": 4.7}, "r²SCAN-D4 against ωB97M-V": {"on_each_member's_sign": {"agree": 3, "disagree": 0}, "on_each_pair's_order": {"agree": 3, "disagree": 0}, "mean_difference": 0.00667, "mean_absolute_difference_as_percent_of_the_mean_size": 0.3, "mean_absolute_difference_in_changes_between_members_as_percent_of_their_mean_size": 5.3}, "B2GP-PLYP-D3(BJ) against ωB97M-V": {"on_each_member's_sign": {"agree": 3, "disagree": 0}, "on_each_pair's_order": {"agree": 3, "disagree": 0}, "mean_difference": -0.0967, "mean_absolute_difference_as_percent_of_the_mean_size": 0.9, "mean_absolute_difference_in_changes_between_members_as_percent_of_their_mean_size": 4.1}, "CCSD(T) against ωB97M-V": {"on_each_member's_sign": {"agree": 3, "disagree": 0}, "on_each_pair's_order": {"agree": 3, "disagree": 0}, "mean_difference": 0.0, "mean_absolute_difference_as_percent_of_the_mean_size": 0.1, "mean_absolute_difference_in_changes_between_members_as_percent_of_their_mean_size": 2.3}}}, {"quantity": "the threshold at 0 K of dissociative attachment, with the electron on what remains, in eV", "methods_and_checks": ["A threshold is the least energy that an electron has to bring for the parts at rest, with no barrier or resonance calculated, and a negative one means that the step gives out energy. Single points in PySCF, in a triple-zeta basis with diffuse functions (quadruple zeta for CCSD(T)), on ωB97X-D3(BJ) structures, with a shared spin–orbit shift and, unless the value is vertical, zero-point energy. A member may never have been made. Each ion has the lowest form that any start reached. Other isomers weren't searched for, and may lie lower. Thresholds of attachment aren't checked against measurements."], "members": [{"member": "e⁻ + InEt2Cl → InEt2⁻ + Cl", "ωB97M-V": 3.11, "PBE0-D3(BJ)": 3.11, "r²SCAN-D4": 3.11, "B2GP-PLYP-D3(BJ)": 3.06, "CCSD(T)": 3.0}, {"member": "e⁻ + InEtCl2 → InEtCl⁻ + Cl", "ωB97M-V": 1.89, "PBE0-D3(BJ)": 1.91, "r²SCAN-D4": 1.92, "B2GP-PLYP-D3(BJ)": 1.81, "CCSD(T)": 1.8}, {"member": "e⁻ + InCl3 → InCl2⁻ + Cl", "ωB97M-V": 0.38, "PBE0-D3(BJ)": 0.38, "r²SCAN-D4": 0.4, "B2GP-PLYP-D3(BJ)": 0.25, "CCSD(T)": 0.32}], "agreement": {"margin": 0.05, "all methods": {"on_each_member's_sign": {"agree": 3, "disagree": 0}, "on_each_pair's_order": {"agree": 3, "disagree": 0}}, "PBE0-D3(BJ) against ωB97M-V": {"on_each_member's_sign": {"agree": 3, "disagree": 0}, "on_each_pair's_order": {"agree": 3, "disagree": 0}, "mean_difference": 0.00667, "mean_absolute_difference_as_percent_of_the_mean_size": 0.4, "mean_absolute_difference_in_changes_between_members_as_percent_of_their_mean_size": 0.7}, "r²SCAN-D4 against ωB97M-V": {"on_each_member's_sign": {"agree": 3, "disagree": 0}, "on_each_pair's_order": {"agree": 3, "disagree": 0}, "mean_difference": 0.0167, "mean_absolute_difference_as_percent_of_the_mean_size": 0.9, "mean_absolute_difference_in_changes_between_members_as_percent_of_their_mean_size": 1.1}, "B2GP-PLYP-D3(BJ) against ωB97M-V": {"on_each_member's_sign": {"agree": 3, "disagree": 0}, "on_each_pair's_order": {"agree": 3, "disagree": 0}, "mean_difference": -0.0867, "mean_absolute_difference_as_percent_of_the_mean_size": 4.8, "mean_absolute_difference_in_changes_between_members_as_percent_of_their_mean_size": 2.9}, "CCSD(T) against ωB97M-V": {"on_each_member's_sign": {"agree": 3, "disagree": 0}, "on_each_pair's_order": {"agree": 3, "disagree": 0}, "mean_difference": -0.0867, "mean_absolute_difference_as_percent_of_the_mean_size": 4.8, "mean_absolute_difference_in_changes_between_members_as_percent_of_their_mean_size": 1.8}}}]}